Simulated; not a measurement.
{"formula": "La2MgGeO6", "space_group": "R-3", "property": "electric field gradients and quadrupole couplings", "method": {"name": "r²SCAN", "program": "dft", "known_error": "In our tests on 74 crystals, 83 quadrupole couplings of various elements lay typically 10% from the measured ones, and within 25% four times in five, though small ones can be far off."}, "notes": ["The gradients are for atoms at rest. Vzz is the tensor's principal value of largest size. A coupling is the size of eQVzz/h, for the isotope's tabulated quadrupole moment Q (Stone, IAEA, INDC(NDS)-0833, 2021).", "The remaining notes are on the crystal's structure and ground state.", "The gap in r²SCAN is typically 20 to 30% too narrow, by our tests."], "values": {"sites": {"La": {"Vzz_1e21_V_per_m2": 7.63, "asymmetry": 0.0, "Vzz_axis": "along c", "isotope": "139La", "quadrupole_coupling_size_MHz": 38.0, "highest_NQR_line_MHz": 8.14}, "Mg": {"Vzz_1e21_V_per_m2": 0.28, "asymmetry": 0.0, "isotope": "25Mg", "quadrupole_coupling_size_MHz": 1.33, "highest_NQR_line_MHz": 0.398}, "Ge": {"Vzz_1e21_V_per_m2": 0.38, "asymmetry": 0.0, "isotope": "73Ge", "quadrupole_coupling_size_MHz": 1.82, "highest_NQR_line_MHz": 0.303}, "O": {"Vzz_1e21_V_per_m2": 4.77, "asymmetry": 0.3, "isotope": "17O", "quadrupole_coupling_size_MHz": 2.95, "highest_NQR_line_MHz": 0.87}}}, "structure": {"cell": {"a": 5.521, "c": 13.334}, "sites": [["La", "6c", 0, 0, 0.2506], ["Mg", "3a", 0, 0, 0], ["Ge", "3b", 0, 0, 0.5], ["O", "18f", 0.0148, 0.4495, 0.2477]], "relaxed_in": "r²SCAN", "starting_structure": "a measured one from the Crystallography Open Database"}, "ground_state": {"method": "r²SCAN", "program": "dft", "energy_above_hull_meV_per_atom": 0, "magnetic_order": "none"}, "notes_on_the_results": {"notes": ["The remaining notes are on the crystal's structure and ground state.", "The crystal's relaxation began in space group R3 with 10 atoms in the primitive cell, and ended within 0.03 Å of the higher symmetry of space group R-3."]}, "run_times": {"this_property": ["r²SCAN single point with electric field gradients (10 atoms, 7×7×7 k-mesh): 7 s on 4 vCPUs (AMD EPYC)."]}}